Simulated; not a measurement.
{"formula": "Ba2MnTe3", "space_group": "Pnma", "property": "a calculation that gave no result", "of": {"calculation": "magnetocrystalline anisotropy", "settings": {"functional": "r2SCAN", "self-consistent": false}}, "method": {"name": "magnetocrystalline anisotropy, for the crystal as relaxed in r²SCAN+rVV10", "program": "dft"}, "notes": ["The remaining notes are on the crystal's structure and ground state.", "Without a U, the gap in r²SCAN+rVV10 of a compound with moments on an open d shell can be several times too narrow.", "With spin–orbit coupling a gap in r²SCAN+rVV10 is usually too narrow, so it needn't be nearer the real one than the gap without.", "r²SCAN+rVV10 can choose the wrong magnetic order, or give one to a crystal that really has none."], "caution": "The crystal's structure or ground state is in some doubt; see the notes after the results.", "structure": {"cell": {"a": 9.706, "b": 4.737, "c": 18.956}, "sites": [["Ba", "4c", 0.0805, 0.25, 0.2121], ["Ba", "4c", 0.2481, 0.25, 0.9583], ["Mn", "4c", 0.1309, 0.25, 0.6354], ["Te", "4c", -0.0001, 0.25, 0.3993], ["Te", "4c", 0.186, 0.25, 0.7757], ["Te", "4c", 0.3802, 0.25, 0.5714]], "relaxed_in": "r²SCAN+rVV10", "starting_structure": "a measured one from the Crystallography Open Database"}, "ground_state": {"method": "r²SCAN+rVV10", "program": "dft", "energy_above_hull_meV_per_atom": 0, "magnetic_order": "antiferromagnetic"}, "notes_on_the_results": {"notes": ["The anisotropy is not settled, since the spins' response to spin–orbit coupling comes out unstable. An unstable response may be the method's fault, or the calculated collinear order may be no minimum.", "The remaining notes are on the crystal's structure and ground state.", "The ground state's band edges weren't searched for again with spin–orbit coupling, so its gap with that may be too wide."]}, "run_times": {"this_calculation": ["r²SCAN single point with force-theorem magnetic anisotropy, stopped by an error, 3 runs (48 atoms, 8 k-points, spin-polarised): 8.8 to 14 min each on 16 vCPUs (AMD EPYC), summing to 33 min."]}}